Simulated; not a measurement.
{"material": "amorphous TiZnO₃ on 4H-SiC", "family": "amorphous insulators on GaN and silicon carbide", "design": {"channel": "4H-SiC", "host": "Ti", "guest": "Zn", "share": 0.5, "nitrogen": 0}, "what": "one cell of amorphous TiZnO₃", "formula": "Ti23Zn23O69", "method": "Quenched from the melt with the learned potential PET-MAD, which also gave the vibrations, and relaxed with its cell in r²SCAN (our DFT code). The gap with vibrations is from one snapshot, so its difference from the gap at rest is noisy. A gap is at Γ. It passes over one filled level for every 20 anions, and up to as many empty ones that are spread over fewer than ten atoms. The optical permittivity is from r²SCAN in VASP.", "check_against_measurements": {"summary": "Barriers for holes were compared with 18 photoemission values from three groups, mostly of simple oxides on GaN. A change of insulator within one group's values was 0.63 eV off, against 1.03 eV for predicting no change, but among the metal oxides alone it was hardly better than predicting no change. Barriers for electrons failed the same check (1.6 eV off, no better than no change), and oxynitrides, the interface's own dipole and the other properties are unchecked.", "properties": {"barrier for holes": {"bar": "missed, with an error in a change of 0.63 eV, where 0.5 was allowed and predicting no change gives 1.03", "least_change_taken_as_resolved": "0.65 eV"}}, "failed": {"barrier for electrons": "an error in a change of 1.63 eV, against a bar of 0.50 and 1.60 for predicting no change"}}, "known_limit": "Against 12 measured cases on GaN and SiC, ten of this method's conduction edges were within about 0.8 eV, as often high as low. MgO's was about 3 eV too low, and that of an oxide of Al and Ti 1.5 eV too high. So a change in the barrier for electrons between insulators was no better than predicting none.", "caveats": ["By our own rule, a cell is partly crystallised if its cations' strongest Bragg peak is over half a perfect crystal's. Glassy ones have 0.15 to 0.4 of it, and some lie between.", "The hybrid's gaps of these glasses can miss those of real films by about 2 eV either way. Silica's is 9.9 eV against a measured 8.9 (Afanas'ev and Stesmans, 2000), and MgO's barriers on GaN are 2.3 eV for holes and 0.1 for electrons, against a measured 1.2 and 2.8 (Supardan and colleagues, 2019)."], "quench_ps": 15.0, "partly_crystallised": false, "density_g_cm3": 4.063, "optical_permittivity_zz": 4.199, "gap_ev": {"r2scan": 3.177, "hse06": 4.481, "dielectric_dependent_pbe0": 5.134, "dielectric_dependent_pbe0_with_vibrations": 4.88}, "cations": {"Ti": {"anions_around": 5.174, "median_bond_angstrom": 1.898}, "Zn": {"anions_around": 4.217, "median_bond_angstrom": 1.985}}, "largest_force_left_ev_angstrom": 0.019, "structure_from_learned_potential": {"lattice_angstrom": [[11.5, 0.0, 0.0], [0.0, 11.5, 0.0], [0.0, 0.0, 11.5]], "sites_fractional": [["O", 0.0631, 0.2014, 0.6588], ["Ti", 0.1815, 0.7455, 0.6672], ["O", 0.5689, 0.8377, 0.797], ["O", 0.7856, 0.1261, 0.684], ["Ti", 0.7812, 0.4831, 0.6707], ["O", 0.7287, 0.6596, 0.7268], ["Zn", 0.119, 0.2745, 0.516], ["Zn", 0.8728, 0.7351, 0.6543], ["Zn", 0.6777, 0.8984, 0.9318], ["O", 0.823, 0.9771, 0.9043], ["O", 0.9422, 0.248, 0.4666], ["Ti", 0.826, 0.0264, 0.2272], ["O", 0.4027, 0.7353, 0.336], ["Zn", 0.9159, 0.3212, 0.3213], ["O", 0.8918, 0.903, 0.1471], ["Zn", 0.5285, 0.4664, 0.5973], ["Ti", 0.0163, 0.5206, 0.109], ["Zn", 0.2043, 0.343, 0.1982], ["O", 0.7713, 0.3569, 0.239], ["Zn", 0.6555, 0.4246, 0.3526], ["O", 0.4289, 0.058, 0.6951], ["O", 0.9614, 0.2199, 0.8853], ["O", 0.5713, 0.5217, 0.2427], ["O", 0.932, 0.3956, 0.0286], ["O", 0.0979, 0.1065, 0.0406], ["Zn", 0.5116, 0.161, 0.985], ["O", 0.114, 0.8821, 0.041], ["O", 0.4632, 0.6534, 0.114], ["Zn", 0.2513, 0.8071, 0.3886], ["O", 0.5991, 0.6886, 0.4249], ["O", 0.3095, 0.9524, 0.9473], ["Zn", 0.4292, 0.2542, 0.1856], ["O", 0.2863, 0.4718, 0.8797], ["O", 0.7706, 0.9451, 0.3544], ["O", 0.0315, 0.7829, 0.6125], ["O", 0.0424, 0.4505, 0.8152], ["O", 0.7284, 0.2687, 0.934], ["Ti", 0.7283, 0.2541, 0.1289], ["Zn", 0.0637, 0.8882, 0.1961], ["O", 0.6918, 0.1326, 0.2417], ["O", 0.8969, 0.5707, 0.6092], ["Ti", 0.9118, 0.2019, 0.6158], ["Ti", 0.2926, 0.327, 0.9483], ["O", 0.1811, 0.42, 0.4744], ["Ti", 0.0067, 0.2378, 0.0636], ["Ti", 0.3082, 0.0874, 0.353], ["Zn", 0.8085, 0.7473, 0.1289], ["O", 0.1306, 0.6772, 0.3848], ["O", 0.5738, 0.2822, 0.1016], ["O", 0.2541, 0.2269, 0.8301], ["O", 0.4996, 0.8444, 0.5648], ["Ti", 0.1097, 0.5239, 0.3717], ["O", 0.0796, 0.8999, 0.3627], ["O", 0.0786, 0.9831, 0.8324], ["Zn", 0.3921, 0.3276, 0.4424], ["Ti", 0.0282, 0.0461, 0.4222], ["O", 0.6663, 0.7747, 0.2381], ["O", 0.1645, 0.1309, 0.4336], ["O", 0.4136, 0.5242, 0.4739], ["O", 0.7392, 0.8323, 0.5747], ["Ti", 0.155, 0.5556, 0.8511], ["Ti", 0.7216, 0.7976, 0.3994], ["O", 0.4781, 0.2897, 0.872], ["Ti", 0.6184, 0.37, 0.8704], ["Ti", 0.9164, 0.3753, 0.8625], ["O", 0.2024, 0.5839, 0.6903], ["O", 0.265, 0.8609, 0.7389], ["O", 0.374, 0.4051, 0.0958], ["O", 0.0989, 0.5858, 0.0001], ["Zn", 0.0049, 0.7708, 0.4471], ["O", 0.8667, 0.3455, 0.6919], ["Zn", 0.391, 0.2229, 0.7252], ["O", 0.8541, 0.7166, 0.397], ["Zn", 0.8384, 0.5565, 0.4491], ["Ti", 0.2443, 0.0448, 0.0642], ["O", 0.5067, 0.6367, 0.6459], ["Zn", 0.7967, 0.1292, 0.8556], ["O", 0.3262, 0.9534, 0.4418], ["O", 0.3076, 0.2668, 0.3038], ["O", 0.7921, 0.4816, 0.8449], ["Ti", 0.5343, 0.6854, 0.2586], ["O", 0.6052, 0.0428, 0.4938], ["Ti", 0.4371, 0.6824, 0.499], ["Ti", 0.1773, 0.874, 0.8792], ["O", 0.1576, 0.3274, 0.028], ["Ti", 0.6061, 0.761, 0.6718], ["O", 0.9525, 0.0863, 0.2916], ["Ti", 0.5693, 0.1372, 0.364], ["O", 0.7219, 0.7509, 0.9914], ["O", 0.5549, 0.2939, 0.3764], ["O", 0.2441, 0.0115, 0.2183], ["O", 0.2892, 0.732, 0.5425], ["Zn", 0.2851, 0.4782, 0.6009], ["O", 0.4595, 0.0904, 0.2634], ["O", 0.1443, 0.4998, 0.22], ["Zn", 0.712, 0.6233, 0.8979], ["O", 0.8593, 0.1572, 0.0997], ["O", 0.6259, 0.4082, 0.7185], ["O", 0.4164, 0.144, 0.4691], ["O", 0.5896, 0.5008, 0.9618], ["Zn", 0.9666, 0.9597, 0.9752], ["O", 0.9191, 0.6267, 0.153], ["O", 0.3913, 0.3475, 0.613], ["Ti", 0.4519, 0.998, 0.5518], ["O", 0.0356, 0.2868, 0.2102], ["O", 0.9594, 0.4818, 0.3678], ["Ti", 0.4973, 0.5038, 0.0959], ["O", 0.93, 0.0303, 0.5397], ["O", 0.7053, 0.4695, 0.5109], ["O", 0.3433, 0.1721, 0.0502], ["Zn", 0.1072, 0.1478, 0.8117], ["O", 0.1264, 0.7245, 0.8308], ["Zn", 0.4449, 0.9556, 0.8358], ["Zn", 0.7562, 0.0014, 0.575], ["O", 0.5631, 0.0192, 0.9395]]}, "structure_after_r2scan": {"lattice_angstrom": [[11.259, -0.155, 0.153], [-0.155, 11.45, -0.014], [0.153, -0.014, 11.761]], "sites_fractional": [["O", 0.0581, 0.1988, 0.6618], ["Ti", 0.1866, 0.7412, 0.6779], ["O", 0.5606, 0.8335, 0.7974], ["O", 0.7652, 0.123, 0.6719], ["Ti", 0.7843, 0.4779, 0.6757], ["O", 0.7324, 0.6743, 0.7345], ["Zn", 0.1147, 0.2725, 0.5203], ["Zn", 0.8783, 0.7369, 0.6623], ["Zn", 0.6739, 0.8883, 0.9229], ["O", 0.8167, 0.9784, 0.8898], ["O", 0.9358, 0.2529, 0.475], ["Ti", 0.8314, 0.0291, 0.2319], ["O", 0.4098, 0.7399, 0.3422], ["Zn", 0.9209, 0.3168, 0.3278], ["O", 0.9007, 0.9125, 0.1394], ["Zn", 0.534, 0.4631, 0.5876], ["Ti", 0.0074, 0.5056, 0.1226], ["Zn", 0.2125, 0.3524, 0.1891], ["O", 0.7729, 0.3595, 0.2543], ["Zn", 0.6526, 0.4367, 0.3539], ["O", 0.4277, 0.061, 0.6845], ["O", 0.9763, 0.2187, 0.896], ["O", 0.5775, 0.5292, 0.2366], ["O", 0.9156, 0.3909, 0.0252], ["O", 0.0857, 0.0944, 0.0573], ["Zn", 0.5066, 0.1533, 0.9825], ["O", 0.1481, 0.8738, 0.0528], ["O", 0.4638, 0.6633, 0.1194], ["Zn", 0.2566, 0.8041, 0.3944], ["O", 0.6055, 0.683, 0.419], ["O", 0.3167, 0.9621, 0.9413], ["Zn", 0.4326, 0.2541, 0.183], ["O", 0.2868, 0.4668, 0.8847], ["O", 0.7951, 0.9448, 0.3612], ["O", 0.0386, 0.7831, 0.6181], ["O", 0.036, 0.4464, 0.8207], ["O", 0.735, 0.2715, 0.8942], ["Ti", 0.7324, 0.2507, 0.1511], ["Zn", 0.0683, 0.8897, 0.194], ["O", 0.6962, 0.1306, 0.2587], ["O", 0.8974, 0.5717, 0.6095], ["Ti", 0.9039, 0.197, 0.6175], ["Ti", 0.3029, 0.3212, 0.9402], ["O", 0.1895, 0.4151, 0.4734], ["Ti", 0.0113, 0.2412, 0.0564], ["Ti", 0.3016, 0.0894, 0.3504], ["Zn", 0.8147, 0.7496, 0.1273], ["O", 0.1368, 0.6794, 0.3876], ["O", 0.5857, 0.2641, 0.0948], ["O", 0.2562, 0.2232, 0.8264], ["O", 0.5002, 0.8448, 0.565], ["Ti", 0.1215, 0.5237, 0.3716], ["O", 0.0648, 0.9009, 0.3584], ["O", 0.0798, 0.9786, 0.8521], ["Zn", 0.377, 0.3397, 0.4348], ["Ti", 0.0178, 0.0433, 0.4178], ["O", 0.6755, 0.7857, 0.2414], ["O", 0.1562, 0.1291, 0.4346], ["O", 0.4116, 0.5249, 0.4702], ["O", 0.7394, 0.8292, 0.5684], ["Ti", 0.1502, 0.5496, 0.8603], ["Ti", 0.7317, 0.7944, 0.401], ["O", 0.4762, 0.2902, 0.8741], ["Ti", 0.6198, 0.3755, 0.8667], ["Ti", 0.9037, 0.3627, 0.8677], ["O", 0.2078, 0.5805, 0.7014], ["O", 0.2734, 0.8551, 0.7501], ["O", 0.3801, 0.4034, 0.099], ["O", 0.0959, 0.5648, 0.0098], ["Zn", 0.0116, 0.7697, 0.4566], ["O", 0.8638, 0.3415, 0.6943], ["Zn", 0.3928, 0.2243, 0.7166], ["O", 0.8621, 0.7113, 0.3972], ["Zn", 0.8426, 0.553, 0.4538], ["Ti", 0.2398, 0.0363, 0.0665], ["O", 0.5126, 0.6337, 0.6377], ["Zn", 0.7333, 0.1083, 0.8358], ["O", 0.3207, 0.9535, 0.4404], ["O", 0.3004, 0.2642, 0.2983], ["O", 0.792, 0.4869, 0.8403], ["Ti", 0.5403, 0.6925, 0.258], ["O", 0.6014, 0.0416, 0.4818], ["Ti", 0.4408, 0.6821, 0.4979], ["Ti", 0.1796, 0.8683, 0.8918], ["O", 0.1636, 0.3148, 0.028], ["Ti", 0.6071, 0.7617, 0.6721], ["O", 0.9536, 0.1085, 0.2913], ["Ti", 0.5582, 0.1467, 0.3671], ["O", 0.7186, 0.7507, 0.9986], ["O", 0.5425, 0.3052, 0.3648], ["O", 0.2408, 0.0121, 0.2209], ["O", 0.2904, 0.7288, 0.549], ["Zn", 0.2846, 0.4781, 0.6047], ["O", 0.4576, 0.0925, 0.2625], ["O", 0.155, 0.5074, 0.2224], ["Zn", 0.7192, 0.6274, 0.8995], ["O", 0.8528, 0.1551, 0.1], ["O", 0.6211, 0.4164, 0.7186], ["O", 0.4107, 0.1468, 0.4657], ["O", 0.594, 0.5026, 0.9672], ["Zn", 0.9504, 0.9928, 0.9769], ["O", 0.911, 0.6178, 0.1568], ["O", 0.3923, 0.3482, 0.6078], ["Ti", 0.4477, 0.9959, 0.5449], ["O", 0.0228, 0.324, 0.1947], ["O", 0.9685, 0.4809, 0.3735], ["Ti", 0.4994, 0.5145, 0.0973], ["O", 0.9283, 0.0309, 0.5437], ["O", 0.7032, 0.4654, 0.5121], ["O", 0.3451, 0.168, 0.0505], ["Zn", 0.1065, 0.1408, 0.8057], ["O", 0.122, 0.7186, 0.841], ["Zn", 0.4402, 0.956, 0.819], ["Zn", 0.7503, 0.9997, 0.5591], ["O", 0.5786, 0.0354, 0.9029]]}, "run_times": ["r²SCAN and HSE06 on the channel's crystal in our DFT code (8 atoms): 8 s on 16 vCPUs (Intel Xeon).", "melt, quench and vibrations of the glass with PET-MAD, 6 runs (115 atoms): 2,276 to 3,147 s each on 4 vCPUs (AMD EPYC).", "r²SCAN relaxation of the glass in our DFT code, 6 runs (115 atoms): 285 to 706 s each on 16 vCPUs (AMD EPYC, Intel Xeon).", "levels of the glass in our DFT code, once with HSE06 and twice with dielectric-dependent PBE0, 6 runs (115 atoms): 351 to 687 s each on 16 vCPUs (AMD EPYC, Intel Xeon).", "melt and quench of the insulator on the channel with PET-MAD, 10 runs (290 atoms): 1,409 to 2,387 s each on 16 vCPUs (AMD EPYC).", "r²SCAN relaxation of the stack in our DFT code, 10 runs (386 atoms): 300 to 532 s each on 16 vCPUs (AMD EPYC, Intel Xeon)."]}